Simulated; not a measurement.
{"formula": "KMn5Se8", "space_group": "C2/m", "property": "magnetic ground state among collinear orders", "method": {"name": "r²SCAN", "program": "dft", "known_error": "On metals of V to Ni other than oxides and halides in our tests, it told rightly whether a magnet has a net moment or is an antiferromagnet in 82 of 96, made strong magnets' net moments 14% too large on average, and gave moments to 13 of 22 that have no magnetic order. Its competing phases and elements may have used any of our builds. Put on one zero, their energies agreed within 0.13 meV per atom in nine of ten, but about one magnetic run in fifty ended in another state."}, "notes": ["The moments are spins alone, and a site's is that within a sphere whose radius is about 0.4 of its atom's shortest bond.", "A label such as Mn1 counts that element's sites, in the structure's order.", "The polarisation is averaged over about 0.1 eV.", "Without a U, r²SCAN can turn an insulating sulfide or selenide with moments into a metal, as r²SCAN did GaV₄S₈ in our tests, though most such metals had no gap in HSE06 either.", "r²SCAN can give a metal moments that are too large, or that the real one lacks, and can choose the wrong order.", "r²SCAN's large moments on Mn made several metals' volumes over 5% too large in our tests."], "caution": "Some of these results are doubtful; see the notes after them.", "values": {"magnetic_order": "ferromagnetic", "kind_of_order_is_decided_in_this_method": true, "net_moment_μB_per_formula_unit": 20.0, "magnetisation_T": 0.74, "site_moments_μB": {"Mn1": 3.73, "Mn2": 4.01, "Mn3": 3.97, "Se1": -0.12, "Se2": -0.1, "Se3": -0.1, "Se4": -0.08}, "spin_polarisation_at_fermi_level_percent": 100, "whole_band_gap_of_the_insulating_spin_eV": 1.25, "list_of_orders": [{"order": "parallel spins", "energy_meV_per_magnetic_atom": 0}, {"order": "spins opposed in none of the Mn2–Mn3 pairs at 3.23 Å, all of the Mn3–Mn3 pairs at 3.51 Å, none of the Mn1–Mn2 pairs at 3.59 Å, none of the Mn2–Mn2 pairs at 3.94 Å, none of the Mn1–Mn3 pairs at 4.72 Å and none of the Mn2–Mn3 pairs at 4.95 Å", "energy_meV_per_magnetic_atom": 15.9}, {"order": "spins opposed in none of the Mn2–Mn3 pairs at 3.23 Å, all of the Mn3–Mn3 pairs at 3.51 Å, all of the Mn1–Mn2 pairs at 3.59 Å, none of the Mn2–Mn2 pairs at 3.94 Å, all of the Mn1–Mn3 pairs at 4.72 Å and none of the Mn2–Mn3 pairs at 4.95 Å", "energy_meV_per_magnetic_atom": 30}, {"order": "spins opposed in all of the Mn2–Mn3 pairs at 3.23 Å, all of the Mn3–Mn3 pairs at 3.51 Å, all of the Mn1–Mn2 pairs at 3.59 Å, all of the Mn2–Mn2 pairs at 3.94 Å, none of the Mn1–Mn3 pairs at 4.72 Å and all of the Mn2–Mn3 pairs at 4.95 Å", "energy_meV_per_magnetic_atom": 39}]}, "structure": {"cell": {"a": 19.059, "b": 3.755, "c": 9.045, "beta": 104.51}, "sites": [["K", "2a", 0, 0, 0], ["Mn", "2d", 0, 0.5, 0.5], ["Mn", "4i", 0.1567, 0, 0.4721], ["Mn", "4i", 0.205, 0, 0.8403], ["Se", "4i", 0.0731, 0, 0.6573], ["Se", "4i", 0.2631, 0, 0.3443], ["Se", "4i", 0.3336, 0, 0.0075], ["Se", "4i", 0.4183, 0, 0.6813]], "relaxed_in": "r²SCAN", "starting_structure": "a calculated one from the Alexandria database"}, "ground_state": {"method": "r²SCAN", "program": "dft", "energy_above_hull_meV_per_atom": 16}, "notes_on_the_results": {"notes": ["By their coarse meshes of k-points, the list's energies can be several meV off.", "This is the lowest state found from 27 collinear starts. The list's distances and energies, per Mn, are from rougher runs with fewer k-points, on the structure relaxed from parallel spins. With the two compared states relaxed and with the full k-points, the best other state lies 7.7 meV per Mn higher. The list leaves out further states, from +39 up.", "It is a half-metal, with its gap in the minority spin."]}}